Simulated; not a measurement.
{"property": "core-level binding energies and their shifts (XPS)", "surface": "bare Cu(111)", "species": "Hhfac (hexafluoroacetylacetone (enol)), adsorbed whole. 3 of its C are each bonded to 1 Cu of the surface; 2 of its O are each bonded to 1 Cu of the surface.", "structure_from": "r²SCAN+rVV10 in our DFT code relaxed it, after a search with a learned potential. It's the lowest structure found in which the adsorbate stays whole, and its reactions, which may lead lower, weren't searched for. In that functional it lies at -0.81 eV from the clean slab and the free adsorbate.", "series": ["Core levels after adsorption of the β-diketones on bare Cu(111), changing the end groups", "Core levels after adsorption of Hhfac on the close-packed faces of bare metals, changing the metal", "Core levels after adsorption of Hhfac on the metals, nitrides and oxides that meet in selective deposition, changing the surface"], "slab": "The slab was cut from the bulk crystal, with 4 atomic layers. The lowest 2 are held at the bulk's places. Here its cell has 64 Cu, 2 O, 5 C, 6 F and 2 H in all, on 0.88 nm², which makes 1.14 of the added species per nm².", "definition": "A binding energy is the energy that takes one electron out of that atom's core shell, with the other electrons relaxed and the nuclei held, as in the main line of an X-ray photoelectron spectrum (XPS). It counts from the Fermi level. For a shift from a gas, the clean face's work function is added. A shift is this line less the other, so that a positive one is a higher binding energy. Its initial-state part is the change in the depth of the shell's Kohn–Sham level without a hole, and its final-state part is the rest, which is negative where the hole is better screened. Satellites, multiplets and vibrations are left out.", "method": "Plane-wave PAW DFT in VASP 6.6.1, in r²SCAN, RPBE and PBEsol, all on that one structure, with a cutoff of 450 eV, real-space projectors, Gaussian smearing of 0.15 eV, a shifted 4×4 mesh, and the Coulomb kernel cut off across the vacuum. The PAW files are Cu, O, C, F and H. Each energy is the difference of two self-consistent total energies, with and without the hole (ΔSCF). The hole is spherical and has no spin, and the rest of the core is frozen. The runs have no spin. The electron goes to the Fermi level. Our own classical correction, for a charge and its mirror image with the calculated dipole, takes out the repulsion of the hole's periodic images. Charges are Bader's, from critic2, and count the hole's own. They're only a rough guide to a shift, since a hole makes its atom's basin swell, and the border between two atoms of one element moves easily. So a species' gain of Bader electrons overstates what the hole draws from the slab, most of all where its atom is bonded to the surface. A bond here is a distance within about 0.4 Å of the sum of two covalent radii.", "scale": "The calculation gives only differences, so each functional is made to match one measured line of each element, which no shift depends on: O 1s at 539.9 eV in H2O gas (as given by Ozaki et al., 2016); C 1s at 290.84 eV in CH4 gas (as given by Wang and Chong, 2025); F 1s at 694.31 eV in HF gas (as given by Beach, 1985); Cu 2p3/2 at 932.7 eV from the Fermi level in copper (as given by the X-Ray Data Booklet).", "known_errors": "Our lab check was on faces of metals, clean and with atoms or small molecules. r²SCAN missed 19 measured shifts of the substrate's own top atoms by 0.07 eV on average, or 20% of their mean size (RPBE by 0.06 eV and PBEsol by 0.06 eV), and by 0.1 at most, and had the right sign in 15 of the 15 of 0.2 eV or more. It missed 34 binding energies by 0.20 eV on average, or 0.05% (RPBE by 0.26 eV and PBEsol by 0.27 eV), and by 0.7 at most. In a change of those from one species or surface to another it missed by 0.29 eV, or 23% of the changes' mean size. That met our own marks. It had no case like this one, with such a species on this sort of substrate, so these values' errors may be larger. On the molecules by which we chose the PAW files, r²SCAN's shifts differed on average from those of all-electron PySCF, whose whole core relaxes, by 0.03 eV for O (2%; 8 molecules; 0.05 eV in the final-state part alone), 0.05 eV for C (1%; 10 molecules; 0.03 eV in the final-state part alone), 0.03 eV for F (3%; 8 molecules; 0.01 eV in the final-state part alone) and 0.09 eV for Cu (16%; 3 molecules; 0.10 eV in the final-state part alone). In tests on Al, Cu or Ru, a line moved by 0.02 eV on average and 0.07 at most with the holes twice as far apart, at the same coverage (6 holes, in PBEsol); by 0.01 eV on average and 0.02 at most with a finer k-mesh (6 holes, in PBEsol); by 0.04 eV on average and 0.14 at most with a cutoff of 600 eV and exact projectors (6 holes, in r²SCAN). At the top of a tall species the holes' distance moved one by 0.11 eV. No thicker slab of a metal was tested. No shift of a surface species from a free molecule was checked against measurements, and such a one also has the error of the face's vacuum level. The lines are for this coverage, and include the field of the species in the other cells. In three PBEsol tests outside metals, a quarter of the coverage moved a line by 0.14 to 0.37 eV, or 14 to 27% of the species' change to the vacuum level. A line also depends on its structure: bonds 0.02 Å shorter moved one molecule's Hf 4f by 0.22 eV.", "substrate": {"about": "Its own lines are of a hole in a supercell of 64 atoms of the bulk crystal, at the slab's calculated lattice. The scales' crystals have lattices of their own, so even a pure metal's line can differ a little from the one that sets its scale.", "binding_energy_eV": {"Cu 2p3/2": {"r²SCAN": 932.8, "RPBE": 932.81, "PBEsol": 932.81}}, "clean_face's_work_function_eV": {"r²SCAN": 4.85, "RPBE": 4.61, "PBEsol": 4.92}, "work_function_with_the_species_in_r²SCAN_eV": 5.22}, "lines": [{"line": "O 1s", "atom": "O1", "which_is": "O in Hhfac, bonded to H and C, and to Cu of the surface", "atoms_like_it_with_itself": 1, "bond_lengths_ang": {"H": [0.99], "C": [1.44], "surface Cu": [2.1]}, "hydrogen_bonds": ["donated to O, 1.74 Å from the H"], "height_over_the_clean_face's_outermost_heavy_atom_ang": 2.0, "binding_energy_eV": {"r²SCAN": 532.33, "RPBE": 532.32, "PBEsol": 532.38}, "shifts": [{"from": "free Hhfac's O bonded to H and C", "eV": {"r²SCAN": -3.26, "RPBE": -3.28, "PBEsol": -3.1}, "initial-state_part_in_r²SCAN_eV": -0.58, "final-state_part_in_r²SCAN_eV": -2.68}], "in_r²SCAN": {"bader_charge_without_and_with_the_hole_e": [-1.18, -0.8], "species'_gain_of_bader_electrons_with_the_hole": 0.6, "correction_for_the_hole's_images_already_included_eV": -0.02}}, {"line": "C 1s", "atom": "C2", "which_is": "C in Hhfac, bonded to O and 2 C, and to Cu of the surface", "atoms_like_it_with_itself": 1, "bond_lengths_ang": {"O": [1.44], "C": [1.47, 1.52], "surface Cu": [2.05]}, "height_over_the_clean_face's_outermost_heavy_atom_ang": 2.0, "binding_energy_eV": {"r²SCAN": 285.33, "RPBE": 285.35, "PBEsol": 285.48}, "shifts": [{"from": "free Hhfac's C bonded to O and 2 C (the one at 294.33 eV in r²SCAN, 1.31, 1.36 and 1.52 Å from its heavy neighbours)", "eV": {"r²SCAN": -4.15, "RPBE": -4.05, "PBEsol": -3.86}, "initial-state_part_in_r²SCAN_eV": -1.04, "final-state_part_in_r²SCAN_eV": -3.11}], "in_r²SCAN": {"bader_charge_without_and_with_the_hole_e": [0.38, -0.52], "species'_gain_of_bader_electrons_with_the_hole": 0.75, "correction_for_the_hole's_images_already_included_eV": -0.02}}, {"line": "C 1s", "atom": "C3", "which_is": "C in Hhfac, bonded to O and 2 C, and to Cu of the surface", "atoms_like_it_with_itself": 1, "bond_lengths_ang": {"O": [1.31], "C": [1.4, 1.53], "surface Cu": [2.36]}, "height_over_the_clean_face's_outermost_heavy_atom_ang": 2.3, "binding_energy_eV": {"r²SCAN": 285.71, "RPBE": 285.62, "PBEsol": 285.75}, "shifts": [{"from": "free Hhfac's C bonded to O and 2 C (the one at 294.47 eV in r²SCAN, 1.23, 1.43 and 1.54 Å from its heavy neighbours)", "eV": {"r²SCAN": -3.91, "RPBE": -3.87, "PBEsol": -3.69}, "initial-state_part_in_r²SCAN_eV": -0.56, "final-state_part_in_r²SCAN_eV": -3.35}], "in_r²SCAN": {"bader_charge_without_and_with_the_hole_e": [0.66, -0.48], "species'_gain_of_bader_electrons_with_the_hole": 0.79, "correction_for_the_hole's_images_already_included_eV": -0.01}}, {"line": "F 1s", "atom": "F4", "which_is": "F in Hhfac, bonded to C", "atoms_like_it_with_itself": 6, "bond_lengths_ang": {"C": [1.35]}, "height_over_the_clean_face's_outermost_heavy_atom_ang": 3.0, "binding_energy_eV": {"r²SCAN": 687.34, "RPBE": 687.29, "PBEsol": 687.27}, "shifts": [{"from": "free Hhfac's F bonded to C (the mean of 6 such atoms, at 694.49 eV in r²SCAN, which lie from 694.41 to 694.63)", "eV": {"r²SCAN": -2.3, "RPBE": -2.36, "PBEsol": -2.26}, "initial-state_part_in_r²SCAN_eV": -0.34, "final-state_part_in_r²SCAN_eV": -1.96}], "in_r²SCAN": {"bader_charge_without_and_with_the_hole_e": [-0.68, 0.04], "species'_gain_of_bader_electrons_with_the_hole": 0.48, "range_of_the_like_atoms'_initial-state_shifts_from_this_one_eV": [-0.25, 0.28], "correction_for_the_hole's_images_already_included_eV": -0.12}}, {"line": "O 1s", "atom": "O5", "which_is": "O in Hhfac, bonded to C, and to Cu of the surface", "atoms_like_it_with_itself": 1, "bond_lengths_ang": {"C": [1.31], "surface Cu": [2.06]}, "hydrogen_bonds": ["accepted from O, 1.74 Å from the H"], "height_over_the_clean_face's_outermost_heavy_atom_ang": 2.1, "binding_energy_eV": {"r²SCAN": 530.57, "RPBE": 530.56, "PBEsol": 530.69}, "shifts": [{"from": "free Hhfac's O bonded to C", "eV": {"r²SCAN": -3.48, "RPBE": -3.53, "PBEsol": -3.33}, "initial-state_part_in_r²SCAN_eV": -0.66, "final-state_part_in_r²SCAN_eV": -2.82}], "in_r²SCAN": {"bader_charge_without_and_with_the_hole_e": [-1.18, -0.74], "species'_gain_of_bader_electrons_with_the_hole": 0.64, "correction_for_the_hole's_images_already_included_eV": -0.02}}, {"line": "C 1s", "atom": "C6", "which_is": "C in Hhfac, bonded to H and 2 C, and to Cu of the surface", "atoms_like_it_with_itself": 1, "bond_lengths_ang": {"H": [1.08], "C": [1.4, 1.47], "surface Cu": [2.2]}, "height_over_the_clean_face's_outermost_heavy_atom_ang": 2.2, "binding_energy_eV": {"r²SCAN": 284.21, "RPBE": 284.21, "PBEsol": 284.3}, "shifts": [{"from": "free Hhfac's C bonded to H and 2 C", "eV": {"r²SCAN": -2.72, "RPBE": -2.76, "PBEsol": -2.59}, "initial-state_part_in_r²SCAN_eV": 0.21, "final-state_part_in_r²SCAN_eV": -2.93}], "in_r²SCAN": {"bader_charge_without_and_with_the_hole_e": [-0.09, -1.23], "species'_gain_of_bader_electrons_with_the_hole": 0.72, "correction_for_the_hole's_images_already_included_eV": -0.02}}, {"line": "C 1s", "atom": "C7", "which_is": "C in Hhfac, bonded to 3 F and C", "atoms_like_it_with_itself": 2, "bond_lengths_ang": {"F": [1.34, 1.35, 1.35], "C": [1.52]}, "height_over_the_clean_face's_outermost_heavy_atom_ang": 3.0, "binding_energy_eV": {"r²SCAN": 291.25, "RPBE": 291.02, "PBEsol": 291.05}, "shifts": [{"from": "free Hhfac's C bonded to 3 F and C (the one at 299.11 eV in r²SCAN, 1.34, 1.34, 1.34 and 1.52 Å from its heavy neighbours)", "eV": {"RPBE": -3.05, "PBEsol": -2.92}, "initial-state_part_in_r²SCAN_eV": -0.64, "final-state_part_in_r²SCAN_eV": -2.37}], "in_r²SCAN": {"bader_charge_without_and_with_the_hole_e": [1.81, 0.82], "species'_gain_of_bader_electrons_with_the_hole": 0.62, "range_of_the_like_atoms'_initial-state_shifts_from_this_one_eV": [0.0, 0.28], "correction_for_the_hole's_images_already_included_eV": -0.08}}, {"line": "Cu 2p3/2", "atom": "Cu8", "which_is": "surface Cu bonded to 9 Cu, and to 2 C of the species", "atoms_like_it_with_itself": 1, "bond_lengths_ang": {"Cu": "2.45 to 2.76", "species C": [2.2, 2.36]}, "height_over_the_clean_face's_outermost_heavy_atom_ang": 0.1, "binding_energy_eV": {"r²SCAN": 932.83, "RPBE": 932.82, "PBEsol": 932.82}, "shifts": [{"from": "the substrate's own line", "eV": {"r²SCAN": 0.02, "RPBE": 0.01, "PBEsol": 0.01}, "initial-state_part_in_r²SCAN_eV": 0.0, "final-state_part_in_r²SCAN_eV": 0.02}], "in_r²SCAN": {"bader_charge_without_and_with_the_hole_e": [0.11, 0.6], "correction_for_the_hole's_images_already_included_eV": 0.0}}, {"line": "Cu 2p3/2", "atom": "Cu9", "which_is": "surface Cu bonded to 9 Cu, and to C of the species", "atoms_like_it_with_itself": 1, "bond_lengths_ang": {"Cu": "2.50 to 2.58", "species C": [2.05]}, "height_over_the_clean_face's_outermost_heavy_atom_ang": 0.1, "binding_energy_eV": {"r²SCAN": 932.82, "RPBE": 932.84, "PBEsol": 932.85}, "shifts": [{"from": "the substrate's own line", "eV": {"r²SCAN": 0.02, "RPBE": 0.03, "PBEsol": 0.04}, "initial-state_part_in_r²SCAN_eV": 0.22, "final-state_part_in_r²SCAN_eV": -0.2}], "in_r²SCAN": {"bader_charge_without_and_with_the_hole_e": [0.1, 0.59], "correction_for_the_hole's_images_already_included_eV": 0.0}}, {"line": "Cu 2p3/2", "atom": "Cu10", "which_is": "surface Cu bonded to 9 Cu, and to O of the species", "atoms_like_it_with_itself": 2, "bond_lengths_ang": {"Cu": "2.51 to 2.61", "species O": [2.06]}, "height_over_the_clean_face's_outermost_heavy_atom_ang": 0.1, "binding_energy_eV": {"r²SCAN": 932.41, "RPBE": 932.41, "PBEsol": 932.42}, "shifts": [{"from": "the substrate's own line", "eV": {"r²SCAN": -0.39, "RPBE": -0.4, "PBEsol": -0.39}, "initial-state_part_in_r²SCAN_eV": -0.36, "final-state_part_in_r²SCAN_eV": -0.03}], "in_r²SCAN": {"bader_charge_without_and_with_the_hole_e": [0.2, 0.69], "correction_for_the_hole's_images_already_included_eV": 0.0}}], "agreement_of_the_functionals": {"shifts_whose_sign_they_agree_on": 8, "shifts_whose_sign_they_disagree_on": 0, "other_shifts_within_0.1_eV_of_zero_in_one_or_more": 2, "their_mean_span": "0.13 eV, or 6% of the shifts' mean size"}, "clean_face's_top_atoms'_binding_energies_in_r²SCAN_eV": ["Cu bonded to 9 Cu, 0.0 Å deep: 932.48", "Cu bonded to 12 Cu, 2.0 Å deep: 932.77"], "structure": {"about": "In Å, with z along the outward normal. The atoms with lines are numbered, and the rest of the species and the slab's nearest atoms follow.", "cell_ang": [[10.07, 0.0, 0.0], [-5.035, 8.721, 0.0], [0.0, 0.0, 21.0]], "atoms": ["O1 0.00 0.00 0.00", "C2 -1.15 -0.87 -0.05", "C3 -2.50 1.26 0.28", "F4 -1.97 -2.83 0.97", "O5 -1.53 2.11 0.10", "C6 -2.41 -0.13 0.17", "C7 -0.94 -1.96 0.98", "Cu8 -2.72 0.47 -1.93", "Cu9 -1.33 -1.69 -1.93", "Cu10 -1.33 2.67 -1.87", "F -0.85 -1.46 2.22", "F 0.19 -2.66 0.77", "C -3.73 1.82 0.98", "F -3.46 1.97 2.29", "F -4.06 3.04 0.51", "F -4.81 1.03 0.88", "H -3.25 -0.72 0.50", "H -0.31 0.89 0.31", "Cu 0.03 0.47 -2.05", "Cu -5.17 0.48 -2.05", "Cu -3.84 1.20 -4.04", "Cu -0.09 -3.86 -2.05", "Cu -3.91 -1.73 -2.05", "Cu -0.09 4.84 -2.02", "Cu -3.91 2.69 -2.07", "Cu -2.59 4.85 -2.04", "Cu 1.20 2.69 -2.05", "Cu -2.61 -3.87 -2.03", "Cu -2.59 -0.96 -4.02", "Cu -1.35 -3.12 -4.04", "Cu 1.22 -1.74 -2.06", "Cu -0.08 -0.97 -4.05", "Cu -1.35 1.20 -3.97", "Cu -0.10 3.37 -4.02", "Cu -2.58 3.37 -4.03", "Cu -7.60 0.49 -2.06", "Cu 3.68 2.69 -2.05", "Cu -5.11 -0.97 -4.06"]}, "run_times": ["the ground state of a slab in VASP, in PBEsol and then RPBE and then r²SCAN (79 atoms): 2,015 s on 16 vCPUs (AMD EPYC).", "a core hole of a slab in VASP, in PBEsol and then RPBE and then r²SCAN, 10 runs (79 atoms): 1,409 to 2,775 s each on 16 vCPUs (AMD EPYC, Intel Xeon)."]}